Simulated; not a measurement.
{"formula": "SrSeO3", "space_group": "P2_1/m", "property": "large polarons", "method": {"name": "r²SCAN, by Fröhlich's model and Feynman's solution of it, from the band masses, the Born charges and the vibrations at Γ", "program": "dft", "known_error": "In our tests on six simple semiconductors and halides, the electrons' coupling lay within 20% of the value that follows from measurements in five (listed by Devreese, arXiv:cond-mat/0004497) and was half of it in CuCl (whose measured phonon we took from memory), and holes, edges of d or f bands and compounds of Pb, Bi or Po weren't tested."}, "notes": ["Spin–orbit coupling is left out. Where the edge is made of the p, d or f levels of Se, it can change a mass severalfold, and the other values change with the mass.", "Masses are in electron masses, at the polar phonons' energy from each band edge, and α is the Fröhlich coupling. The model leaves out short-range forces, which can trap a carrier whatever its α.", "Here k is in the reciprocal vectors of the cell that is given.", "The remaining notes are on the crystal's structure and ground state.", "The gap in r²SCAN is typically 20 to 30% too narrow, by our tests."], "caution": "Some of these results are doubtful; see the notes after them.", "structure": {"cell": {"a": 4.469, "b": 5.476, "c": 6.55, "beta": 107.23}, "sites": [["Sr", "2e", 0.1563, 0.25, 0.2997], ["Se", "2e", 0.4326, 0.25, 0.8422], ["O", "2e", 0.8275, 0.25, 0.8899], ["O", "4f", 0.3222, 0.0103, 0.6708]], "relaxed_in": "r²SCAN", "starting_structure": "a measured one from the Crystallography Open Database"}, "values": {"electron_frohlich_coupling": 5.17, "electron_polaron_binding_meV": 204, "electron_polaron_mass_m_e": null, "hole_frohlich_coupling": 7.05, "hole_polaron_binding_meV": null, "hole_polaron_mass_m_e": null, "mean_longitudinal_polar_phonon_meV": 37}, "ground_state": {"method": "r²SCAN", "program": "dft", "energy_above_hull_meV_per_atom": 0, "magnetic_order": "none"}, "notes_on_the_results": {"notes": ["ε∞ is 3.24 and ε₀ is 11.6, and 1/ε∞ − 1/ε₀, as a mean over directions, is 0.217. The longitudinal polar modes that screen most lie between 12 and 100 meV. One mean stands for them only roughly.", "Electrons, at a point near k = (0.5, 0.25, −0.5): the conductivity mass is 1.3, and α uses ⟨√m⟩² = 1.3. Summed over the polar modes, α is 5.17, and with a mean phonon of 37 meV the length √(ħ/2mω) is 8.8 Å. The polaron is bound by 204 meV, and its mass is 6.3. With the band's anisotropy, the coupling is taken to add to the polaron's mass as α = 5.50 would in a round band. By direction and band, the masses run from about 0.86 to 2.6 or more, so one mass stands for them only roughly. The polaron's mass counts as no value, since at so strong a coupling it rises steeply with any error in α, and the carrier may trap itself.", "Holes, at a point near k = (0.5, 0.26, −0.5): the conductivity mass is 2.1, and α uses ⟨√m⟩² = 2.4. Summed over the polar modes, α is 7.05, and with a mean phonon of 36 meV the length √(ħ/2mω) is 6.6 Å. The polaron is bound by 297 meV, and its mass is 64. With the band's anisotropy, the coupling is taken to add to the polaron's mass as α = 7.96 would in a round band. By direction and band, the masses run from about 1.1 to 4.8 or more, so one mass stands for them only roughly. The polaron's binding and mass count as no value, since so strongly coupled a carrier may well trap itself and hop, which a large polaron's model doesn't describe."]}, "run_times": {"this_property": ["r²SCAN DFPT Γ-point phonons, permittivity and Born charges with their ground state (10 atoms, 60 k-points, 60-point k-mesh for the density and further k-points of its own for the field's response): 18 s on 16 vCPUs (AMD EPYC).", "r²SCAN single point with band energies, 2 runs (10 atoms, 60 k-points, bands at 196 k-points): 7 to 9 s each on 16 vCPUs.", "Together these used 9.1 vCPU-minutes."]}}